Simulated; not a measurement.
{"formula": "Ba2TiVS6", "space_group": "P-3m1", "property": "band gap and magnetic moments under pressure", "method": {"name": "r²SCAN, from cells of slightly less and more volume with the shape and atoms relaxed, at 0 K", "program": "dft", "known_error": "In our tests of r²SCAN on nine mostly stiff crystals without moments, the gap's dE/d ln V was on average 1.0 eV from the measured one and its dE/dP 7 meV per GPa, though a soft crystal's error per GPa can be many times that, and those tests say nothing of a magnet's slopes."}, "notes": ["The remaining notes are on the crystal's structure and ground state.", "r²SCAN can choose the wrong magnetic order, or give one to a crystal that really has none."], "caution": "Some of these results are doubtful; see the notes after them.", "values": {"gap_slope_with_pressure_meV_per_GPa": -17.1, "gap_slope_with_log_volume_eV": 0.86, "least_direct_gap_slope_with_log_volume_eV": 0.76, "log_moment_slope_with_log_volume": 1.17, "hydrostatic_bulk_modulus_GPa": 50.1}, "structure": {"cell": {"a": 6.783, "c": 5.685}, "sites": [["Ba", "2d", "1/3", "2/3", 0.2565], ["Ti", "1a", 0, 0, 0], ["V", "1b", 0, 0, 0.5], ["S", "6i", 0.1647, 0.8353, 0.7437]], "relaxed_in": "r²SCAN", "starting_structure": "a calculated one from the Materials Project"}, "ground_state": {"method": "r²SCAN", "program": "dft", "energy_above_hull_meV_per_atom": 28, "band_gap_eV": 0.25, "magnetic_order": "antiferromagnetic", "kind_of_order_is_decided_in_this_method": false}, "notes_on_the_results": {"notes": ["With 1% less and more volume (steps of 0.01 in ln V), and the shape and atoms relaxed, in the same magnetic order, the pressure changes by +0.52 and −0.48 GPa, which is a bulk modulus of 50.1 GPa. Each 1% of volume changes a by 0.36% and c by 0.28%.", "The r²SCAN gap changes by −9 meV when squeezed and by +8 meV when stretched, so dE/d ln V is 0.86 eV and dE/dP is −17.1 meV per GPa.", "The least direct gap changes by −8 meV when squeezed and by +8 meV when stretched, so its dE/d ln V is 0.76 eV and its dE/dP is −15.2 meV per GPa.", "The integral of the spin density's size, which is 0.11 μB per atom, changes by −1.18% when squeezed and by +1.15% when stretched, so d ln m/d ln V is 1.17.", "Its elastic constants didn't settle whether the structure is mechanically stable, and these results are for it with its symmetry kept.", "A slope of under 1 eV in the volume is within the method's error, so even its sign is unsure.", "The remaining notes are on the crystal's structure and ground state.", "The magnetic order is undecided, since the states that were compared may fill their orbitals differently.", "Calculated moments can open a gap as narrow as this crystal's in one that is really a metal, as r²SCAN's do in TaSe₂, though a real gap may also be wider."]}, "run_times": {"this_property": ["r²SCAN relaxation in a fixed cell, 9 runs (20 atoms, 96 k-points, spin-polarised): from 34 s (1 step) to 75 s (4 steps) on 16 vCPUs (AMD EPYC), summing to 7.7 min.", "r²SCAN single point with band energies, 3 runs (20 atoms, 96 k-points, bands at 78 k-points, spin-polarised): 41 to 44 s each on 16 vCPUs (AMD EPYC), summing to 2.1 min.", "Together these used 2.6 vCPU-hours."]}}